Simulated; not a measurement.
{"formula": "Zr4CuGe", "space_group": "I422", "property": "relaxed structure and formation energy", "method": {"name": "r²SCAN", "program": "dft", "known_error": "On alloys and other crystals with few anions or none in our tests, it missed measured formation enthalpies by 0.05 eV per atom and volumes by 1.5% on average. Its competing phases and elements may have used any of our builds. Put on one zero, their energies agreed within 0.13 meV per atom in nine of ten, but about one magnetic run in fifty ended in another state."}, "notes": ["A learned potential took the relaxation's first steps, and DFT finished it. No distortion of lower symmetry was looked for, except any that an order of spins or orbitals brings, so the crystal may be unstable against one.", "The hull is built from a list of measured and predicted phases of these elements, in the same method. Most of those were relaxed by a learned potential and then loosely by DFT, which in a few left the potential's cell as it was.", "In our tests the cohesive energies of 22 transition metals missed by 0.4 eV per atom on average, and a compound carries its elements' errors in proportion.", "The states at the Fermi level are averaged over about 0.1 eV.", "The formation energy is relative to ω-Zr (lower in r²SCAN than its usual form), fcc Cu and diamond Ge.", "Our list of phases has no other structure of this formula, so none was compared."], "values": {"formation_energy_eV_per_atom": -0.439, "energy_above_hull_meV_per_atom": 28, "cohesive_energy_eV_per_atom": 5.53, "band_gap_eV": 0.0, "states_at_fermi_level_per_eV_per_atom": 1.22, "unenhanced_sommerfeld_coefficient_mJ_per_K2_per_mol_of_atoms": 2.88, "density_g_per_cm3": 7.06, "volume_Å3_per_atom": 19.65, "magnetic_order": "none", "dimensions_of_bonding": 3, "is_polar": false, "nearest_neighbours_Å": {"Cu–Ge": 2.72, "Zr–Cu": 2.83}, "neighbours": {"Zr": "2 Cu at 2.83 Å, 2 Ge at 2.83 Å and 11 Zr at 2.92 to 3.52 Å", "Cu": "2 Ge at 2.72 Å and 8 Zr at 2.83 Å", "Ge": "2 Cu at 2.72 Å and 8 Zr at 2.83 Å"}, "lowest_mixture_of_other_formulas": [{"formula": "Zr2Cu", "space_group": "I4/mmm", "share_of_atoms": 0.5, "formation_energy_eV_per_atom": -0.128, "structure_is_from": "the Materials Project"}, {"formula": "Zr2Ge", "space_group": "I4/mcm", "share_of_atoms": 0.5, "formation_energy_eV_per_atom": -0.806, "structure_is_by_analogy": true}], "energy_above_that_mixture_meV_per_atom": 28}, "structure": {"cell": {"a": 6.588, "c": 5.432}, "sites": [["Zr", "8j", 0.1566, 0.6566, 0.25], ["Cu", "2a", 0, 0, 0], ["Ge", "2b", 0, 0, 0.5]], "relaxed_in": "r²SCAN", "before_relaxation": {"source": "a calculated one from the Alexandria database", "space_group": "I422", "cell": {"a": 6.624, "c": 5.431}, "sites": [["Zr", "8j", 0.1562, 0.6562, 0.25], ["Cu", "2a", 0, 0, 0], ["Ge", "2b", 0, 0, 0.5]]}}, "notes_on_the_results": {"notes": ["The relaxed crystal is itself among the listed phases, one from Alexandria.", "No lower state came from starting with parallel or opposed spins."]}, "run_times": {"relaxation_and_ground_state": ["The learned potential PET-MAD, first guess at the structure, which DFT may not use (6 atoms): 13 s on 4 vCPUs (AMD EPYC).", "r²SCAN single point, 16 runs: from 9 s (6 atoms, 256 k-points, light settings) to 39 s (12 atoms, 128 k-points, spin-polarised, light settings) on 4 vCPUs, summing to 6.4 min.", "r²SCAN relaxation (6 atoms, 7×7×7 k-mesh, 6 steps): 11 s on 4 vCPUs (AMD EPYC 9R45).", "r²SCAN relaxation (6 atoms, 9×9×9 k-mesh, 5 steps): 12 s on 16 vCPUs (AMD EPYC).", "r²SCAN single point with band energies (6 atoms, 360 k-points, bands at 163 k-points): 47 s on 4 vCPUs (Intel Xeon Platinum 8175M).", "Together these used 34 vCPU-minutes."]}}